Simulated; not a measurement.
{"formula": "YPtF7", "space_group": "P2_1/c", "property": "band gap", "method": {"name": "HSE06, without phonons or spin–orbit coupling, but for the values that name the coupling", "program": "dft", "known_error": "We have no test on such crystals, and in our tests on nine compounds of Pd, Pt or Ir without moments, none an oxide, fluoride or chloride, HSE06 missed the measured gap by 0.3 eV on average, either way."}, "notes": ["If this gap lies between the filled and the empty d levels of Pt, excitations within that shell can absorb light far below it.", "The change that spin–orbit coupling makes to the gap is from HSE06 made self-consistent with it.", "HSE06's band edges weren't searched for again with the coupling, so its gap with that may really be narrower.", "Coordinates of k are in the reciprocal axes of the conventional cell."], "caution": "The crystal's structure or ground state is in some doubt; see the notes after the results.", "values": {"band_gap_eV": 4.65, "gap_type": "direct", "valence_top_at": "Γ", "conduction_bottom_at": "Γ", "least_direct_gap_eV": 4.65, "band_gap_with_spin_orbit_eV": 4.47, "least_direct_gap_with_spin_orbit_eV": 4.47}, "structure": {"cell": {"a": 8.784, "b": 5.442, "c": 11.871, "beta": 117.69}, "sites": [["Y", "4e", 0.1865, 0.2386, 0.264], ["Pt", "4e", 0.2718, 0.7418, 0.0426], ["F", "4e", 0.0234, 0.7462, 0.95], ["F", "4e", 0.0341, 0.5949, 0.7315], ["F", "4e", 0.2557, 0.5556, 0.1759], ["F", "4e", 0.2749, 0.0626, 0.4582], ["F", "4e", 0.2764, 0.0383, 0.1342], ["F", "4e", 0.294, 0.5664, 0.4136], ["F", "4e", 0.4797, 0.2254, 0.3606]], "relaxed_in": "r²SCAN", "starting_structure": "a calculated one from the Materials Project"}, "ground_state": {"method": "r²SCAN", "program": "dft", "energy_above_hull_meV_per_atom": 0, "band_gap_eV": 2.96, "band_gap_with_spin_orbit_eV": 2.77, "magnetic_order": "none"}, "notes_on_the_results": {"notes": ["The valence bands are as high at a point near k = (0.48, 0.38, 0.03), to within 0.01 eV.", "The remaining notes are on the crystal's structure and ground state.", "The ground state's band edges weren't searched for again with spin–orbit coupling, so its gap with that may be too wide."]}, "run_times": {"this_property": ["HSE06 single point with band energies (36 atoms, 30 k-points, bands at 8 k-points): 43 s on 32 vCPUs (AMD EPYC).", "HSE06 single point with band energies (36 atoms, 12 k-points, bands at 1 k-point): 24 s on 16 vCPUs (AMD EPYC).", "HSE06+SOC single point with band energies (36 atoms, 12 k-points, bands at 1 k-point): 1.8 min on 32 vCPUs (AMD EPYC).", "Together these used 86 vCPU-minutes."]}}